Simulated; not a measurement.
{"material": "amorphous SiO₂/largely crystalline HfO₂ with an oxide layer of 75% Ba and 25% Ca", "family": "dipole layers between amorphous silica and largely crystalline hafnia", "design": {"dopant": "Ca", "codopant": "Ba", "share": 75}, "added_cations_1e14_per_cm2": {"Ba": 5.44, "Ca": 1.81}, "method": "Learned potentials made this structure. NEP89 quenched the two films, and PET-MAD relaxed them, and then, with every mass set to 25 u, melted the middle of the stack at 5000 K, held it at 3200 K for 4.5 ps, cooled it to 1400 K in 9 ps and then to 100 K, and relaxed it. r²SCAN at 500 eV (PAW, Γ point, dipole correction) then relaxed it for up to 12 steps, towards 0.12 eV/Å. Atoms tagged 0 stayed where the potentials put them, and those tagged 2 moved as one body. The undoped stacks' and crystalline oxides' values were calculated beforehand in the DFT code, with the same PAW files. A threshold shift is the vacuum step of a blank, which is the same stack with a layer of HfO₂, less this stack's.", "check_against_measurements": "This method missed its check: for six elements, differences between mean shifts were 0.32 V off, where 0.25 was allowed and predicting no change gives 0.44. That supports a large change's direction, and not its size. The other quantities are unchecked. No measured shift was compared for Ba. No measured shift was compared for Ca.", "limits": "There is no silicon channel, gate metal or fixed charge, and the layer was put at the interface by hand. The potentials have no explicit long-range electrostatics. PET-MAD's energies favour large dipoles more than r²SCAN's do, so it probably exaggerates differences between layers. The slab's free faces can set its gap. The melt's height is fixed by an assumed volume for each oxide, which the added thickness mostly repeats.", "note": "This is one small glass. Its step scatters from glass to glass by 0.6 to 1.2 V, depending on the layer, so only the mean of many is a prediction. A state's shares are as the DFT code divides it among the atoms, and another division would give other shares.", "zero_of_the_shifts": "The blank only adds HfO₂ to HfO₂, which should shift nothing, yet its vacuum step lies 0.26 ± 0.05 V from that of the stack with no layer, for an unknown cause. So the zero of these shifts is unsure by about that much, and those from the blank were mostly more negative than the measured ones.", "threshold_shift_of_all_cells_V": {"mean": -1.33, "standard_error": 0.085, "cells": 128, "mean_from_the_stack_with_no_layer": -1.065}, "r2SCAN": {"vacuum_step_hafnia_less_silica_eV": 0.927, "slab_gap_eV": 3.283, "highest_filled_state_shares": {"O": 0.96, "Si": 0.0, "Hf": 0.04, "Ba": 0.0, "Ca": 0.0}, "lowest_empty_state_shares": {"O": 0.7, "Si": 0.24, "Hf": 0.0, "Ba": 0.05, "Ca": 0.0}, "threshold_shift_V": -2.279, "largest_force_left_eV_per_angstrom": 0.149, "dopants": {"Ba": {"effective_coordination_number": 4.55, "oxygen_bond_angstrom": 2.643, "share_of_its_oxygens_on_Si": 0.5, "share_of_its_oxygens_on_Hf": 0.59}, "Ca": {"effective_coordination_number": 4.89, "oxygen_bond_angstrom": 2.33, "share_of_its_oxygens_on_Si": 0.1, "share_of_its_oxygens_on_Hf": 0.9}}, "Si_O_Si_bridges": 44, "oxygens_on_one_Si": 8, "O_O_bonds": 0}, "structure_from_the_learned_potentials": {"cell_angstrom": [10.5, 10.5, 29.0], "elements": "O O O O Si O O Si O Si O Si O O O O O Si Si O O Si Si Si O Si O O O Si O O O Si Si O O O Si O Si O O Si O Si O O Si O O O O O Si O O O O O O Si O Si Si O O O Si O O Si O O Hf O O O O O Hf O Hf Hf O O O Hf Hf O Hf Hf O O Hf Hf O O O O O O O O O Hf O O Hf Hf O O O O O O O Hf O O O Hf Hf Hf O Hf Hf O O O Hf O O O Hf O O O Hf O Hf O Hf O O Ba O O O Ba O Ba O Ba O O Ca Ca Ba Ba", "tags": "1110101011001110101010100111111101010000011100000000000110011100111100011122121222121121222221111111221212212122121121211121112222122112211121221111111111111111", "positions_angstrom": [[2.864, 5.977, 11.568], [7.637, 8.146, 9.67], [9.675, 2.056, 12.021], [5.884, 2.443, 5.424], [9.948, 2.548, 10.49], [0.564, 1.267, 5.339], [8.32, 1.457, 14.299], [8.22, 1.629, 8.224], [8.848, 5.937, 9.17], [3.729, 5.34, 10.442], [4.979, 0.571, 7.189], [3.121, 4.092, 7.607], [6.429, 9.751, 11.55], [0.363, 8.686, 9.836], [4.085, 3.608, 14.256], [8.508, 2.124, 5.184], [1.051, 8.728, 12.454], [9.2, 8.319, 5.801], [1.406, 7.871, 8.894], [8.0, 7.351, 5.195], [5.783, 1.015, 9.726], [5.835, 0.018, 8.442], [7.488, 8.481, 11.311], [1.862, 1.843, 8.701], [3.276, 1.653, 5.555], [4.365, 7.739, 8.992], [8.552, 2.216, 9.693], [3.184, 4.93, 8.976], [10.153, 6.647, 11.357], [2.547, 3.325, 13.922], [10.232, 4.164, 10.424], [0.936, 6.299, 9.064], [7.012, 6.582, 7.472], [10.251, 5.733, 10.007], [3.934, 6.487, 6.094], [2.889, 8.167, 9.536], [9.583, 1.3, 7.421], [5.411, 6.386, 5.399], [4.66, 1.943, 6.374], [0.157, 7.94, 5.152], [6.974, 6.236, 5.871], [9.006, 9.007, 11.734], [3.072, 1.953, 9.789], [8.277, 2.326, 12.968], [1.915, 0.639, 7.61], [9.534, 1.0, 5.817], [1.792, 3.168, 7.739], [2.84, 7.321, 5.234], [8.152, 7.243, 8.432], [7.395, 0.229, 8.036], [2.162, 9.77, 5.349], [4.149, 7.168, 7.535], [7.429, 4.682, 5.553], [3.195, 5.057, 6.319], [1.643, 8.293, 5.732], [4.534, 1.287, 11.886], [4.895, 6.537, 10.001], [9.048, 9.944, 5.55], [7.467, 2.858, 7.466], [7.029, 1.843, 11.979], [4.459, 3.898, 10.943], [5.992, 0.804, 11.322], [4.41, 3.12, 7.463], [1.981, 0.748, 5.964], [3.597, 2.483, 11.252], [0.593, 1.74, 9.718], [5.302, 9.055, 8.873], [2.422, 2.78, 12.316], [7.337, 3.072, 5.858], [9.196, 7.953, 7.404], [1.437, 8.235, 7.328], [10.462, 8.297, 11.393], [1.628, 4.598, 14.272], [5.822, 4.023, 18.329], [2.246, 0.518, 23.42], [0.494, 6.917, 23.844], [7.807, 2.629, 20.108], [2.25, 9.765, 21.836], [7.59, 8.009, 20.268], [5.747, 9.772, 21.832], [9.245, 0.519, 23.418], [5.747, 7.245, 22.033], [9.317, 6.664, 19.85], [5.746, 0.522, 23.417], [1.591, 3.681, 17.553], [4.872, 0.246, 15.01], [5.746, 1.995, 22.027], [8.052, 0.456, 17.187], [7.497, 8.359, 22.316], [7.497, 4.476, 23.789], [5.746, 5.771, 23.421], [0.498, 3.104, 22.318], [3.998, 4.476, 23.793], [0.398, 2.777, 20.234], [4.546, 9.603, 16.439], [9.435, 1.321, 19.876], [7.975, 10.443, 19.095], [7.953, 5.39, 19.202], [0.546, 0.006, 19.106], [0.666, 7.52, 15.807], [0.496, 4.474, 23.789], [9.247, 7.24, 22.023], [0.43, 8.046, 20.299], [7.5, 6.919, 23.843], [1.88, 2.05, 14.829], [7.497, 3.109, 22.315], [2.246, 7.237, 22.03], [0.638, 5.567, 19.647], [3.995, 8.357, 22.32], [7.804, 3.625, 18.153], [7.497, 9.726, 23.791], [0.495, 9.724, 23.787], [6.556, 9.517, 17.126], [2.246, 1.987, 22.028], [3.698, 8.466, 20.234], [3.212, 5.536, 19.087], [3.994, 6.917, 23.848], [2.227, 1.931, 16.833], [9.248, 1.99, 22.029], [8.22, 4.564, 16.473], [3.986, 3.282, 20.194], [2.161, 7.03, 19.847], [3.996, 3.108, 22.318], [4.867, 2.256, 18.658], [2.676, 1.703, 18.923], [2.501, 10.152, 19.232], [2.246, 5.768, 23.422], [5.746, 4.523, 21.834], [3.996, 1.667, 23.844], [3.998, 9.726, 23.793], [2.001, 3.83, 19.506], [7.495, 1.669, 23.842], [9.244, 9.768, 21.833], [4.071, 2.474, 16.848], [6.191, 9.157, 19.311], [9.247, 4.517, 21.832], [0.496, 1.666, 23.847], [9.234, 2.004, 17.978], [0.272, 8.651, 17.3], [4.302, 7.921, 15.487], [9.246, 5.77, 23.416], [6.666, 1.91, 17.259], [0.497, 8.354, 22.315], [2.249, 4.516, 21.837], [6.979, 7.228, 12.123], [7.118, 6.84, 16.703], [9.694, 10.082, 16.348], [5.552, 7.545, 18.475], [4.746, 0.12, 18.824], [2.828, 5.896, 16.36], [9.328, 7.567, 18.055], [3.604, 8.009, 12.893], [2.603, 10.368, 17.056], [9.84, 5.349, 14.585], [8.126, 3.909, 13.112], [2.082, 8.221, 18.236], [5.54, 5.643, 19.823], [5.65, 2.312, 15.127], [7.002, 4.907, 11.114], [0.1, 0.135, 13.973]]}, "structure_after_r2SCAN": {"cell_angstrom": [10.5, 10.5, 29.0], "elements": "O O O O Si O O Si O Si O Si O O O O O Si Si O O Si Si Si O Si O O O Si O O O Si Si O O O Si O Si O O Si O Si O O Si O O O O O Si O O O O O O Si O Si Si O O O Si O O Si O O Hf O O O O O Hf O Hf Hf O O O Hf Hf O Hf Hf O O Hf Hf O O O O O O O O O Hf O O Hf Hf O O O O O O O Hf O O O Hf Hf Hf O Hf Hf O O O Hf O O O Hf O O O Hf O Hf O Hf O O Ba O O O Ba O Ba O Ba O O Ca Ca Ba Ba", "tags": "1110101011001110101010100111111101010000011100000000000110011100111100011122121222121121222221111111221212212122121121211121112222122112211121221111111111111111", "positions_angstrom": [[2.913, 6.007, 11.534], [7.643, 8.15, 9.662], [9.689, 1.993, 11.991], [5.884, 2.443, 5.424], [9.96, 2.537, 10.485], [0.564, 1.267, 5.339], [8.356, 1.417, 14.292], [8.22, 1.629, 8.224], [8.848, 5.928, 9.144], [3.756, 5.35, 10.416], [4.979, 0.571, 7.189], [3.121, 4.092, 7.607], [6.461, 9.764, 11.509], [0.309, 8.664, 9.742], [4.112, 3.624, 13.781], [8.508, 2.124, 5.184], [1.157, 8.709, 12.259], [9.2, 8.319, 5.801], [1.405, 7.847, 8.88], [8.0, 7.351, 5.195], [5.827, 1.028, 9.716], [5.835, 0.018, 8.442], [7.521, 8.501, 11.304], [1.862, 1.843, 8.701], [3.276, 1.653, 5.555], [4.361, 7.743, 8.99], [8.563, 2.205, 9.688], [3.187, 4.954, 8.95], [10.147, 6.642, 11.312], [2.54, 3.357, 13.624], [10.231, 4.148, 10.395], [0.94, 6.275, 9.034], [7.012, 6.582, 7.472], [10.251, 5.712, 9.976], [3.934, 6.487, 6.094], [2.881, 8.171, 9.515], [9.583, 1.3, 7.421], [5.411, 6.386, 5.399], [4.66, 1.943, 6.374], [0.157, 7.94, 5.152], [6.974, 6.236, 5.871], [9.046, 9.01, 11.699], [3.144, 1.906, 9.678], [8.336, 2.31, 12.97], [1.915, 0.639, 7.61], [9.534, 1.0, 5.817], [1.792, 3.168, 7.739], [2.84, 7.321, 5.234], [8.152, 7.243, 8.432], [7.395, 0.229, 8.036], [2.162, 9.77, 5.349], [4.149, 7.168, 7.535], [7.429, 4.682, 5.553], [3.195, 5.057, 6.319], [1.643, 8.293, 5.732], [4.53, 1.302, 11.813], [4.924, 6.544, 9.961], [9.048, 9.944, 5.55], [7.467, 2.858, 7.466], [7.021, 1.834, 12.044], [4.504, 3.893, 10.826], [6.009, 0.817, 11.32], [4.41, 3.12, 7.463], [1.981, 0.748, 5.964], [3.63, 2.497, 11.131], [0.611, 1.73, 9.718], [5.294, 9.062, 8.867], [2.332, 2.809, 12.022], [7.337, 3.072, 5.858], [9.196, 7.953, 7.404], [1.437, 8.235, 7.328], [10.482, 8.284, 11.314], [1.646, 4.62, 13.988], [5.86, 4.122, 17.737], [2.36, 0.572, 22.844], [0.608, 6.97, 23.268], [7.889, 2.644, 19.521], [2.364, 9.818, 21.259], [7.734, 8.066, 19.691], [5.861, 9.826, 21.256], [9.359, 0.573, 22.842], [5.861, 7.299, 21.457], [9.41, 6.672, 19.301], [5.86, 0.575, 22.84], [1.699, 3.713, 17.099], [4.843, 0.039, 14.412], [5.86, 2.049, 21.45], [8.191, 0.627, 16.452], [7.612, 8.412, 21.74], [7.611, 4.53, 23.213], [5.86, 5.825, 22.844], [0.612, 3.158, 21.742], [4.112, 4.529, 23.216], [0.512, 2.804, 19.66], [4.67, 9.562, 16.016], [9.524, 1.404, 19.268], [8.172, 10.507, 18.421], [8.007, 5.424, 18.709], [0.726, 0.065, 18.388], [0.862, 7.701, 15.362], [0.61, 4.528, 23.213], [9.361, 7.294, 21.447], [0.526, 8.13, 19.679], [7.614, 6.972, 23.266], [1.949, 2.062, 14.496], [7.611, 3.162, 21.739], [2.36, 7.291, 21.453], [0.743, 5.604, 19.138], [4.109, 8.41, 21.743], [7.843, 3.715, 17.6], [7.611, 9.78, 23.214], [0.609, 9.778, 23.21], [6.734, 9.646, 16.479], [2.361, 2.041, 21.452], [3.781, 8.481, 19.689], [3.33, 5.592, 18.555], [4.108, 6.971, 23.272], [2.187, 1.866, 16.525], [9.362, 2.044, 21.452], [8.311, 4.682, 15.974], [4.125, 3.359, 19.641], [2.259, 7.054, 19.32], [4.11, 3.161, 21.741], [4.969, 2.303, 18.106], [2.833, 1.697, 18.498], [2.69, 10.125, 18.758], [2.36, 5.821, 22.845], [5.86, 4.577, 21.258], [4.11, 1.721, 23.268], [4.112, 9.779, 23.217], [2.137, 3.882, 19.027], [7.609, 1.722, 23.265], [9.358, 9.822, 21.256], [4.055, 2.414, 16.353], [6.476, 9.301, 18.689], [9.361, 4.571, 21.255], [0.61, 1.719, 23.271], [9.327, 2.119, 17.366], [0.369, 8.72, 16.942], [4.508, 7.829, 15.115], [9.36, 5.824, 22.839], [6.691, 1.982, 16.743], [0.611, 8.407, 21.739], [2.363, 4.57, 21.26], [7.012, 7.262, 12.135], [7.124, 6.915, 16.05], [9.856, 10.112, 15.886], [5.702, 7.723, 17.868], [4.87, 0.119, 18.264], [2.944, 5.915, 15.961], [9.424, 7.498, 17.468], [3.779, 8.214, 12.744], [2.775, 10.358, 16.546], [10.005, 5.625, 14.345], [8.227, 3.891, 13.029], [2.244, 8.233, 17.71], [5.658, 5.764, 19.262], [5.515, 2.172, 14.668], [6.992, 4.919, 11.18], [0.376, 0.127, 13.714]]}, "run_times": ["melt and quench of 2 cells with the learned potential PET-MAD, 64 runs (160 atoms): 2,040 to 4,809 s each on 4 vCPUs (AMD EPYC, Intel Xeon).", "r²SCAN relaxation, 128 runs (160 atoms): 93 to 1,182 s each on 16 vCPUs (AMD EPYC, Intel Xeon).", "HSE06 single point, 4 runs (160 atoms): 399 to 710 s each on 16 vCPUs (AMD EPYC, Intel Xeon)."]}